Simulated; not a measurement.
{"formula": "CuPN2", "space_group": "I-42d", "property": "point defect", "of": {"defect": "interstitial Li"}, "method": {"name": "HSE06 supercell at one k-point, with the atoms held where r²SCAN left them after a search in PBEsol, and corrected for its size", "program": "VASP 6.6.1, with our DFT code for the band gap and the permittivities, and pydefect 0.10.1 for the correction", "known_error": "This sort of defect wasn't checked systematically, but donors' levels deeper than 0.1 eV were 0.3 eV from measured ones on average, and anion vacancies' 0.5 eV."}, "notes": ["Charges from +1 to −1 were calculated, in a supercell of 96 atoms whose images lie 9.9 Å apart. There, at one mean-value k-point, away from Γ, VASP relaxed six defect structures with PBEsol, and then, with r²SCAN, the best at each charge that the defect held. A relaxation stops, often at its first step in the second functional, once it is predicted to gain under 4 meV more in the first or 8 meV in the second, and that gain is counted. One that runs out of steps may have up to 50 meV left. The size correction (after Kumagai and Oba) uses a static permittivity of 10.3 to 10.4 by axis.", "Only its likeliest places were calculated, so a lower one may have been missed. Only the nearest neighbours are listed, so longer bonds may be left out.", "The remaining notes are on the crystal's structure and ground state.", "The gap in r²SCAN is typically 20 to 30% too narrow, by our tests."], "caution": "Some of these results are doubtful; see the notes after them.", "structure": {"cell": {"a": 4.461, "c": 7.692}, "sites": [["Cu", "4a", 0, 0, 0], ["P", "4b", 0, 0, 0.5], ["N", "8d", 0.3341, 0.25, 0.125]], "relaxed_in": "r²SCAN", "starting_structure": "a calculated one from the Materials Project"}, "values": {"host_band_gap_eV": 3.29, "stable_charges": [1, 0], "transition_levels": [{"charges": "+1/0", "above_valence_band_eV": 3.23, "below_conduction_band_eV": 0.05, "kind": "shallow donor"}]}, "ground_state": {"method": "r²SCAN", "program": "our DFT code", "energy_above_hull_meV_per_atom": 16, "magnetic_order": "none"}, "notes_on_the_results": {"notes": ["VASP then ran HSE06 on two of the defect's structures and on the perfect cell, with the atoms held. Those are the states that were stable in r²SCAN or might become so, and the hybrid hasn't tested any other charge. The valence-band top is the perfect cell's highest level, moved by r²SCAN's step from its k-point to the true top, and the gap of 3.3 eV is HSE06's by our DFT code.", "As the Fermi level rises through the gap, the defect's charge goes from +1 to 0. (+1/0) is shallow: no deeper state of its electron was found, and a hydrogen-like model with a calculated band mass of 0.41 free-electron masses binds it by roughly 0.052 eV. No negative state was found to be stable in the gap.", "Counting from the valence-band top, the study from r²SCAN's energies, in the same gap, has (+1/0) shallow, about 0.052 eV from the conduction-band bottom by a hydrogen-like model.", "At a charge of +1, it has 4 N at 1.95 Å, 1 Cu at 2.10 Å and 2 P at 2.36 Å, and one Cu atom has moved 0.7 Å away from it.", "In HSE06 some of the charge is in a band at a charge of 0, so that state is left out.", "These further numbers aren't settled. A state at a charge of 0 isn't counted, since some of the charge is in a band. If it is counted, then by HSE06's own states, at +1 and 0, (+1/0) lies 0.27 eV inside the conduction band. The energy of so spread an electron depends on the cell. At its one k-point, the perfect crystal's lowest empty level lies 0.60 eV above the conduction-band bottom, and the electron gains up to 0.14 eV by exchange with itself.", "A shallow level's depth isn't the hybrid's own, since the model takes its mass and permittivity from the study in r²SCAN. HSE06 often makes so wide a gap too narrow, by a few tenths of an eV or, in the widest, by over 2 eV, so levels may lie further from one edge or both than is given, and one just inside the true gap may be missed."]}, "run_times": {"this_property": ["Our DFT code, r²SCAN single point (8 atoms, 5×5×5 k-mesh): 5 s on 4 vCPUs (AMD EPYC).", "Our DFT code, HSE06 single point with band energies (8 atoms, 5×5×5 k-mesh, bands at 2 k-points): 12 s on 16 vCPUs (AMD EPYC).", "Our DFT code, r²SCAN single point with band energies (8 atoms, 245 k-points, bands at 4 k-points): 7 s on 4 vCPUs (AMD EPYC).", "Our DFT code, r²SCAN DFPT Γ-point phonons, permittivity and Born charges with their ground state (8 atoms, 200 k-points, further k-points of its own for the field's response): 14 s on 16 vCPUs (AMD EPYC).", "pydefect, finite-size charge corrections, 7 runs: 2 to 3 s each on 4 vCPUs, summing to 19 s.", "Its runs, timed or not, include those on the perfect crystal, and the semilocal search for the defect's structures."]}}